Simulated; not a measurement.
{"formula": "MgGaAlTe2Se2", "space_group": "C2", "property": "phonon spectrum", "method": {"name": "harmonic phonons by finite displacements in r²SCAN+rVV10", "program": "The DFT code for the forces and phonopy 4.13 for the dynamical matrices, with our own scripts for the force constants, their interpolation and the sums", "known_error": "In our tests of r²SCAN on insulators without moments, the highest optical frequency at Γ, without any longitudinal shift, was typically 1.3% from the measured one (91 crystals) and the entropy at 298 K 1.2% (62), with nine in ten within about 6 and 4%, but one soft polar mode was 30% too low. Those tests had phonopy's usual interpolation, and not this one, which hasn't been tested against measurement. It's least sure for the softest sound waves, which it can make too stiff or too soft, and so for the displacements, above all in layers, chains or molecules."}, "notes": ["The force constants are from frozen waves at 6 distinct wavevectors, on a superlattice that is at least 11 Å across.", "The LO–TO splitting is from Born charges and ε∞ found by perturbation theory with r²SCAN.", "The optical frequencies at Γ are without the shift of the longitudinal modes.", "The sums over the modes are given whether or not the crystal survives to each temperature, and leave out anharmonicity and thermal expansion.", "An instability between the calculated wavevectors could be missed, as could a weak one to a uniform strain.", "The Debye temperature is that of a Debye spectrum with the same mean frequency, and can lie far from the usual one, which rests on the sound waves.", "Wavevectors q are in the reciprocal axes of the conventional cell. After ≡ comes the shortest equivalent one.", "The values leave out spin–orbit coupling.", "The remaining notes are on the crystal's structure and ground state.", "The gap in r²SCAN+rVV10 is typically 20 to 30% too narrow, by our tests.", "With spin–orbit coupling a gap in r²SCAN+rVV10 is usually too narrow, so it needn't be nearer the real one than the gap without."], "structure": {"cell": {"a": 8.348, "b": 11.104, "c": 5.912, "beta": 133.16}, "sites": [["Mg", "2a", 0, 0, 0], ["Ga", "2a", 0, 0.4888, 0], ["Al", "2b", 0, 0.7265, 0.5], ["Te", "4c", 0.2255, 0.3485, 0.4847], ["Se", "4c", 0.2275, 0.6212, 0.9876]], "relaxed_in": "r²SCAN+rVV10", "starting_structure": "a calculated one from the Open Quantum Materials Database"}, "values": {"has_imaginary_modes": false, "highest_frequency_cm-1": 374, "optical_frequencies_at_gamma_cm-1": [61, 78, 87, 93, 106, 106, 126, 154, 174, 208, 222, 230, 235, 259, 270, 304, 335, 357], "highest_longitudinal_frequency_at_gamma_cm-1": 374, "frequencies_at_zone_boundary_cm-1": {"q = (1/2, 1/2, 0)": [37, 56, 60, 70, 80, 82, 86, 103, 110, 124, 144, 166, 213, 226, 229, 240, 251, 280, 303, 350, 366], "q = (0, 0, 1/2)": [39, 48, 55, 63, 67, 71, 83, 87, 124, 131, 162, 169, 211, 227, 232, 241, 262, 277, 308, 348, 363], "q = (1/2, 1/2, 1/2)": [42, 56, 63, 69, 76, 79, 93, 99, 110, 122, 146, 168, 211, 224, 229, 245, 257, 276, 301, 344, 371], "q = (1, 0, 1/2)": [44, 46, 50, 56, 61, 78, 82, 100, 111, 144, 157, 169, 211, 226, 232, 240, 261, 271, 308, 343, 372], "q = (1, 0, 0) ≡ (0, 1, 0)": [53, 60, 62, 68, 72, 74, 77, 83, 97, 120, 160, 168, 207, 224, 229, 240, 272, 280, 320, 352, 370]}, "dispersion_cm-1": {"(ζ, 0, 0)": {"ζ = 0": [0, 0, 0, 62, 79, 87, 93, 106, 106, 126, 154, 174, 213, 224, 230, 235, 259, 284, 304, 347, 367], "ζ = 1/4*": [31, 32, 44, 59, 77, 85, 93, 104, 108, 125, 151, 171, 214, 225, 229, 237, 255, 282, 302, 348, 366], "ζ = 1/2*": [46, 51, 57, 64, 73, 84, 97, 99, 108, 125, 146, 165, 215, 226, 228, 240, 252, 279, 305, 349, 366], "ζ = 3/4*": [50, 59, 62, 69, 70, 80, 85, 89, 102, 125, 157, 161, 211, 225, 229, 240, 266, 277, 314, 350, 369], "ζ = 1": [53, 60, 62, 68, 72, 74, 77, 83, 97, 120, 160, 168, 207, 224, 229, 240, 272, 280, 320, 352, 370]}, "(0, ζ, 0)": {"ζ = 0": [0, 0, 0, 61, 78, 87, 93, 106, 106, 127, 154, 174, 208, 222, 234, 235, 270, 282, 319, 335, 357], "ζ = 1/4*": [18, 18, 25, 62, 78, 85, 91, 103, 105, 127, 156, 172, 208, 222, 234, 236, 270, 282, 319, 338, 359], "ζ = 1/2*": [34, 35, 48, 63, 78, 79, 86, 95, 101, 126, 159, 169, 208, 223, 232, 238, 271, 281, 319, 344, 364], "ζ = 3/4*": [48, 49, 65, 66, 72, 74, 81, 86, 98, 123, 161, 167, 207, 223, 230, 240, 271, 280, 320, 350, 368], "ζ = 1": [53, 60, 62, 68, 72, 74, 77, 83, 97, 120, 160, 168, 207, 224, 229, 240, 272, 280, 320, 352, 370]}, "(0, 0, ζ)": {"ζ = 0": [0, 0, 0, 61, 80, 87, 94, 106, 106, 126, 154, 174, 214, 222, 230, 248, 259, 275, 304, 336, 374], "ζ = 1/8*": [18, 25, 32, 60, 77, 84, 93, 100, 112, 127, 155, 172, 214, 223, 229, 247, 258, 276, 303, 338, 373], "ζ = 1/4*": [34, 48, 55, 56, 73, 77, 82, 97, 118, 126, 159, 170, 214, 225, 229, 246, 257, 277, 302, 342, 369], "ζ = 3/8*": [41, 50, 58, 66, 68, 72, 73, 93, 124, 127, 163, 168, 212, 227, 231, 243, 260, 277, 306, 346, 365], "ζ = 1/2": [39, 48, 55, 63, 67, 71, 83, 87, 124, 131, 162, 169, 211, 227, 232, 241, 262, 277, 308, 348, 363]}}, "density_of_states": {"bin_width_cm-1": 20, "percent_of_modes": [0, 2, 10, 14, 10, 5, 5, 5, 5, 0, 5, 10, 7, 6, 0, 5, 0, 5, 5]}, "mean_frequency_cm-1": 170, "mean_frequency_by_element_cm-1": {"Mg": 230, "Ga": 169, "Al": 300, "Te": 105, "Se": 140}, "debye_temperature_of_the_mean_frequency_K": 326, "widest_gap_cm-1": 33, "branch_groups": [{"branches": 12, "range_cm-1": [0, 174], "kinetic_energy_percent": {"Te": 44, "Se": 38}}, {"branches": 6, "range_cm-1": [207, 284], "kinetic_energy_percent": {"Mg": 40, "Ga": 30, "Se": 19}}, {"branches": 1, "range_cm-1": [300, 320], "kinetic_energy_percent": {"Al": 78}}, {"branches": 2, "range_cm-1": [335, 374], "kinetic_energy_percent": {"Al": 84}}], "zero_point_energy_meV_per_atom": 31.6, "vibrational_free_energy_meV_per_atom": {"50 K": 31, "100 K": 26, "200 K": 4, "298 K": -28, "600 K": -170, "1000 K": -417}, "vibrational_entropy_J_per_K_mol_atoms": {"50 K": 5.6, "100 K": 14.0, "200 K": 27.0, "298 K": 36.0, "600 K": 52.8, "1000 K": 65.4}, "isochoric_heat_capacity_J_per_K_mol_atoms": {"50 K": 8.8, "100 K": 15.7, "200 K": 21.5, "298 K": 23.2, "600 K": 24.5, "1000 K": 24.8}, "isochoric_specific_heat_at_298_K_J_per_g_K": 0.304, "mean_on_site_force_constant_N_per_m": {"Mg": 83, "Ga": 141, "Al": 157, "Te": 116, "Se": 120}, "rms_displacement_along_one_axis_at_298_K_Å": {"Mg": 0.129, "Ga": 0.111, "Al": 0.113, "Te": 0.113, "Se": 0.113}, "rms_displacement_along_one_axis_at_0_K_Å": {"Mg": 0.063, "Ga": 0.045, "Al": 0.054, "Te": 0.041, "Se": 0.046}, "rms_displacement_by_axis_at_298_K_Å": {"Mg": {"a": 0.118, "b": 0.141, "c": 0.126}, "Ga": {"a": 0.11, "b": 0.112, "c": 0.109}, "Al": {"a": 0.11, "b": 0.106, "c": 0.116}, "Te": {"a": 0.111, "b": 0.118, "c": 0.108}, "Se": {"a": 0.106, "b": 0.113, "c": 0.113}}}, "ground_state": {"method": "r²SCAN+rVV10", "program": "dft", "energy_above_hull_meV_per_atom": 45, "magnetic_order": "none"}, "notes_on_the_results": {"notes": ["For the interpolation, each force constant, apart from the dipoles' part, which is summed by Ewald's method, is shared among its pair's periodic images, with weights that fall as the seventh power of their distance, and the shares are then adjusted to meet Born and Huang's conditions of rotational invariance and zero stress. That leaves the modes at the superlattice's own wavevectors as they were calculated.", "The zone's boundary is listed only where a wave doubles the cell. The softest mode there has 43% of its kinetic energy on Te, 34% on Se and 13% on Ga. Te moves furthest.", "The dispersion's lines are in the reciprocal axes of the conventional cell, and run from Γ up to the wave that doubles the primitive cell. A point with * is interpolated, which is least sure for the lowest branches, and can make a real mode imaginary, or an imaginary one real. At ζ = 0 the longitudinal modes have their shift for that direction."]}, "run_times": {"this_property": ["r²SCAN+rVV10 single point, 25 runs (7 atoms, 128 k-points): 44 to 63 s each on 4 vCPUs (Intel Xeon), summing to 22 min.", "r²SCAN+rVV10 single point, 78 runs (14 atoms, 64 k-points): 12 to 40 s each on 16 vCPUs, summing to 31 min.", "r²SCAN DFPT permittivity and Born charges with their ground state (7 atoms, 75 k-points, further k-points of its own for the field's response): 53 s on 16 vCPUs (Intel Xeon).", "phonopy, phonon spectrum and thermal properties from given force constants (7 atoms): 2 s on 4 vCPUs (AMD EPYC).", "phonopy, phonon spectrum and thermal properties from given force constants (7 atoms): 5 s on 1 vCPU (Intel Xeon).", "phonopy, phonon density of states from given force constants (7 atoms): 2 s on 1 vCPU (Intel Xeon).", "phonopy, phonon dispersion from given force constants (7 atoms): 1 s on 1 vCPU (Intel Xeon).", "Together these used 10 vCPU-hours."]}}